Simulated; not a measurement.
{"formula": "Ca(BF4)2", "space_group": "C2/c", "property": "refractive index and optical absorption", "method": {"name": "r²SCAN by independent particles, moved to HSE06's gap, without excitons, local fields, phonons or spin–orbit coupling", "program": "dft", "known_error": "In our tests on 54 crystals with direct gaps over 1.2 eV, it missed the refractive index measured below the gap by 3% on average, while Abbe numbers were about a quarter too high, and absorption near the edge was often only half the measured."}, "notes": ["The onsets rest on HSE06's gap, which is too narrow in such halides, and leave out excitons, which lower a real edge and so take back part of that error. In our tests on five, that gap lay from 1.5 eV under the measured edge of absorption to 0.3 above it.", "The remaining notes are on the crystal's structure and ground state.", "The gap of a halide in r²SCAN is typically 25 to 35% too narrow, by our tests."], "caution": "The crystal's structure or ground state is in some doubt; see the notes after the results.", "structure": {"cell": {"a": 11.176, "b": 7.269, "c": 10.229, "beta": 125.52}, "sites": [["Ca", "4e", 0, 0.144, 0.25], ["B", "8f", 0.1959, 0.0769, 0.6029], ["F", "8f", 0.1171, 0.2389, 0.5256], ["F", "8f", 0.145, 0.003, 0.1864], ["F", "8f", 0.1712, 0.0408, 0.981], ["F", "8f", 0.1545, 0.3829, 0.2894]], "relaxed_in": "r²SCAN", "starting_structure": "a calculated one from the Alexandria database"}, "values": {"refractive_index_at_long_wavelengths": 1.29, "electronic_permittivity": 1.67, "refractive_index_at_589_nm": 1.3, "refractive_index_at_589_nm_by_polarisation": {"along b": 1.29, "along a": 1.3, "perpendicular to the ab plane": 1.3}, "birefringence_at_long_wavelengths": 0.012, "birefringence_at_589_nm": 0.012, "abbe_number": 140, "onset_of_direct_absorption_at_1_per_μm_eV": 11.21, "onset_above_band_gap_eV": 0.56, "onset_of_direct_absorption_at_10_per_μm_eV": 11.63, "direct_absorption_at_589_nm_per_μm": 0, "efficiency_of_an_ideal_solar_cell_0.5_μm_thick_by_direct_absorption_percent": 0.0}, "measured": ["Measured on Ca(BF4)2 (Pbca): refractive index 1.36 (single crystal, at 589 nm, middle principal value).", "Measured on Ca(BF4)2 (Pbca): size of the birefringence 0.002 (single crystal, at 589 nm)."], "ground_state": {"method": "r²SCAN", "program": "dft", "energy_above_hull_meV_per_atom": 34, "magnetic_order": "none"}, "notes_on_the_results": {"notes": ["Every transition is moved up by 1.24 eV, which makes the least direct gap 10.66 eV, as in HSE06. That is also its band gap, to within 0.02 eV.", "The transition across r²SCAN's least direct gap, at Γ, is forbidden or nearly so: its Kane energy 2|p|²/m is under 0.01 eV. The first transition at that point whose mean Kane energy is 1 eV or more lies 0.74 eV higher.", "Direct absorption that is under 1 per μm, but can still matter in a thick piece, begins at the least direct gap of 10.66 eV.", "Some polarisation reaches 1 per μm at 11.14 eV, and at 11.28 eV all of them do, a spread of 0.14 eV. The first polarisation lies at 27° from a and the last nearly perpendicular to the ab plane, 55° apart.", "Up to 18 eV, the mean ε₂, smoothed by 0.1 eV, has peaks of 1.2 at 12.2 eV, 1.1 at 12.8 eV and 0.96 at 16.6 eV.", "The remaining notes are on the crystal's structure and ground state.", "The crystal's relaxation moved far from the starting structure.", "The crystal lies 34 meV per atom above another structure of this formula, in space group Pbca."]}, "run_times": {"this_property": ["HSE06 single point with band energies (22 atoms, 18 k-points, bands at 6 k-points): 17 s on 16 vCPUs (AMD EPYC).", "r²SCAN single point with independent-particle optics (22 atoms, 48 k-points, 24-point k-mesh for the optics, 173 bands, k·p interpolation between the k-points): 92 s on 4 vCPUs (AMD EPYC).", "r²SCAN single point with independent-particle optics (22 atoms, 48 k-points, 1 k-point for the optics, 71 empty bands): 22 s on 4 vCPUs (AMD EPYC).", "Together these used 12 vCPU-minutes."]}}